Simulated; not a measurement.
{"formula": "ZnWO4", "space_group": "P2/c", "property": "the gap in a hybrid that is tuned to an exact condition in this crystal", "method": {"name": "an optimally tuned hybrid, starting from the crystal as relaxed in r²SCAN", "program": "Our DFT code; Quantum ESPRESSO 7.5 and the patched development version 8.0dev_s227 for the tuning; Wannier90 4.0.3", "run_in": "an optimally tuned hybrid with spin–orbit coupling", "in_general": "It is a PBE-based variant of Wing et al.'s hybrid (arXiv:2012.03278). Exact exchange has a share 1/ε∞ at long range. At short range it is tuned until removing an electron from a valence Wannier function costs its level's depth. Elements beyond Ni bring spin–orbit coupling. On 16 simple solids' measured cells, ours missed measured gaps by 0.13 eV on average, 0.4 at worst, allowing for omitted zero-point motion. Quantum ESPRESSO gives the energies, Wannier90 the function, pydefect the images' term and our DFT code the bands. Our own scripts find the share and the function's level and spread, and take spin–orbit coupling and off-mesh edges from a simpler hybrid.", "caveats": ["With r²SCAN's permittivity in place of a hybrid's, this version's gaps lay 0.1 eV under the published method's on average in 16 solids, and 0.3 eV under at most."]}, "notes": ["The crystal as relaxed in r²SCAN was calculated, with no atom moved, in a hybrid based on PBE whose share of exact exchange changes smoothly with the distance between electrons, from one value to another, and is half-way at 1.3 Å. That distance, set by a range parameter of 0.2 per bohr, is held fixed. Quantum ESPRESSO and Wannier90 tuned the share, and our DFT code gave the bands.", "None of the solids behind this hybrid's stated error has an element beyond Ba, so its error here may be larger."], "structure": {"cell": {"a": 4.675, "b": 5.725, "c": 4.912, "beta": 90.57}, "sites": [["Zn", "2e", 0, 0.1797, 0.25], ["W", "2f", 0.5, 0.683, 0.25], ["O", "4g", 0.2438, 0.124, 0.5969], ["O", "4g", 0.2832, 0.394, 0.0635]], "relaxed_in": "r²SCAN", "starting_structure": "a measured one from the Crystallography Open Database"}, "values": {"band_gap_by_the_optimally_tuned_hybrid_in_eV": 4.82, "excess_of_the_least_direct_gap_over_the_band_gap_by_the_optimally_tuned_hybrid_in_eV": 0.03, "tuned_share_of_exact_exchange_at_short_range_in_%": 22.3, "spread_of_the_Wannier_function_that_it's_tuned_on_in_Å²": 1.08}, "notes_on_the_results": {"notes": ["At long range the share is 20.4%, the inverse of the electronic permittivity, which by perturbation theory in r²SCAN is 4.90, the mean of the principal values 4.63, 4.75 and 5.34.", "The share at short range was tuned on a Wannier function of the topmost isolated valence bands (17 per formula unit). Of the functions nearest to O, which make up 94% of the levels near the valence top, it had the highest mean level in a first trial. Its centre is at O, and its spread is 1.08 Å².", "In exact theory, taking an electron out of the highest filled level costs just that level's depth. A solid's bands are too spread out to show whether a hybrid obeys this, so it is asked of the function. In a cell of 48 atoms, with 0.53 eV added for the hole's periodic images, taking the electron out cost 0.01 eV more than the depth at a share of 22%, and 0.24 eV less than the depth at a share of 28%. A straight line through those gives the tuned share, 22.3%. An error of a tenth in the images' term would move that by 1.2 points.", "Band gap in the tuned hybrid, with spin–orbit coupling: 4.82 eV, indirect, from a point near k = (0.01, 0.17, 0.28) to the zone-boundary point k = (0, 0.5, 0). The least direct gap is 4.85 eV, at the zone-boundary point k = (0, 0.5, 0). Without the coupling the band gap is 4.83 eV. Here k is in the reciprocal axes of the conventional cell."]}, "run_times": {"this_calculation": ["Our DFT code, r²SCAN DFPT permittivity and Born charges with their ground state (12 atoms, 72 k-points, 288-point k-mesh for the field's response in a reduced basis): 2.5 min on 16 vCPUs (Intel Xeon).", "pydefect, image-charge correction: 2 s on 4 vCPUs (AMD EPYC).", "Our DFT code, PBE-based global hybrid single point with band energies (12 atoms, 48 k-points, bands at 8 k-points): 77 s on 16 vCPUs (AMD EPYC).", "Our DFT code, range-separated hybrid single point (12 atoms, 48 k-points): 16 s on 16 vCPUs (Intel Xeon).", "Our DFT code, r²SCAN+SOC single point with band energies (12 atoms, 48 k-points, with a search for the band edges over many further k-points): 2.9 min on 16 vCPUs (Intel Xeon).", "Our DFT code, PBE-based global hybrid+SOC single point with band energies (12 atoms, 48 k-points, bands at 2 k-points): 7.9 min on 16 vCPUs (Intel Xeon)."]}}